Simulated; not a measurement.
{"formula": "WRuB4", "space_group": "P-6m2", "property": "Bader charges", "method": {"name": "r²SCAN, with Bader's analysis of the density", "program": "our DFT code", "known_error": "In our tests on over 100 crystals, our DFT code's and VASP's mean charges of an element differed by 0.01 e in the median, and by about 0.3 e at most, in perchlorates, where our DFT code's match a calculation with all the electrons."}, "notes": ["Sites are numbered by element in the order of the structure's list, and are given only where an element's atoms differ by 0.05 e or more.", "A Bader charge is not an oxidation state: in a salt it's usually smaller, and in an alloy it also counts how the atoms share the space.", "Our own script averages the atoms' charges, and gives any maximum of the density on a bond between two like atoms of a non-metal or metalloid to those atoms.", "Electrons between the atoms, as in an electride, count as an atom's unless the density has a maximum there.", "The values leave out spin–orbit coupling."], "values": {"mean_charges_e": {"W": 0.97, "Ru": 0.2, "B": -0.29}, "charges_of_unlike_sites_e": {"B1": -0.17, "B2": -0.42}, "mean_basin_volumes_Å3": {"W": 12.6, "Ru": 13.2, "B": 7.3}}, "structure": {"cell": {"a": 2.915, "c": 7.488}, "sites": [["W", "1a", 0, 0, 0], ["Ru", "1d", "1/3", "2/3", 0.5], ["B", "2g", 0, 0, 0.3], ["B", "2h", "1/3", "2/3", 0.2087]], "relaxed_in": "r²SCAN", "starting_structure": "a calculated one, made by putting other elements into a structure from the Materials Project or the Crystallography Open Database and relaxing it with the learned potential PET-OMat"}, "ground_state": {"method": "r²SCAN", "program": "our DFT code", "energy_above_hull_meV_per_atom": 44, "magnetic_order": "none"}, "notes_on_the_results": {"notes": ["The remaining notes are on the crystal's structure and ground state.", "The crystal lies 44 meV per atom above another structure of this formula, one from our own calculations in space group Pmma."]}, "run_times": {"this_property": ["Our DFT code, r²SCAN single point with Bader charges (6 atoms, 2,023 k-points): 13 s on 4 vCPUs (AMD EPYC)."]}}